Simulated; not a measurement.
{"formula": "SrAgP", "space_group": "P6_3/mmc", "property": "phonon spectrum", "method": {"name": "harmonic phonons by finite displacements in r²SCAN", "program": "The DFT code for the forces and phonopy 4.13 for the interpolation, with our own scripts for the force constants and sums", "known_error": "In our tests of r²SCAN on insulators without moments, the highest optical frequency at Γ, without any longitudinal shift, was typically 1.3% from the measured one (91 crystals) and the entropy at 298 K 1.2% (62), with nine in ten within about 6 and 4%, but one soft polar mode was 30% too low."}, "notes": ["The force constants are from frozen waves at 8 distinct wavevectors, on a superlattice that is at least 16 Å across.", "The LO–TO splitting is from Born charges and ε∞ found by perturbation theory with r²SCAN.", "The optical frequencies at Γ are without the shift of the longitudinal modes.", "The sums over the modes are given whether or not the crystal survives to each temperature, and leave out anharmonicity and thermal expansion.", "An instability between the calculated wavevectors could be missed, as could a weak one to a uniform strain.", "The Debye temperature is that of a Debye spectrum with the same mean frequency, and can lie far from the usual one, which rests on the sound waves.", "The dispersion's lines are in the reciprocal axes of the conventional cell, and run from Γ up to the wave that doubles the primitive cell. A point with * is interpolated, which is least sure for the lowest branches, and can make a real mode imaginary. At ζ = 0 the longitudinal modes have their shift for that direction."], "structure": {"cell": {"a": 4.407, "c": 8.321}, "sites": [["Sr", "2a", 0, 0, 0], ["Ag", "2c", "1/3", "2/3", 0.25], ["P", "2d", "1/3", "2/3", 0.75]], "relaxed_in": "r²SCAN", "starting_structure": "a measured one from the Crystallography Open Database"}, "values": {"has_imaginary_modes": false, "highest_frequency_cm-1": 308, "optical_frequencies_at_gamma_cm-1": [77, 77, 86, 93, 93, 101, 116, 116, 135, 167, 179, 232, 232, 241, 241], "highest_longitudinal_frequency_at_gamma_cm-1": 275, "frequencies_at_zone_boundary_cm-1": {"A": [47, 47, 47, 47, 67, 67, 109, 109, 109, 109, 126, 126, 208, 208, 237, 237, 237, 237], "M": [58, 65, 80, 89, 89, 100, 102, 109, 116, 130, 130, 133, 136, 151, 271, 272, 288, 294], "L": [71, 71, 74, 74, 94, 94, 105, 105, 123, 123, 135, 135, 140, 140, 272, 272, 291, 291]}, "dispersion_cm-1": {"(ζ, 0, 0)": {"ζ = 0": [0, 0, 0, 77, 77, 86, 93, 93, 101, 116, 124, 135, 167, 179, 232, 241, 241, 275], "ζ = 1/8*": [27, 29, 54, 76, 78, 84, 94, 103, 105, 115, 124, 133, 158, 175, 240, 247, 252, 278], "ζ = 1/4": [50, 51, 68, 79, 88, 95, 97, 106, 113, 119, 127, 129, 146, 166, 256, 260, 272, 286], "ζ = 3/8*": [58, 61, 78, 80, 89, 99, 106, 110, 112, 125, 129, 131, 146, 150, 267, 269, 284, 292], "ζ = 1/2": [58, 65, 80, 89, 89, 100, 102, 109, 116, 130, 130, 133, 136, 151, 271, 272, 288, 294]}, "(ζ, ζ, 0)": {"ζ = 0": [0, 0, 0, 77, 77, 86, 93, 93, 101, 116, 124, 135, 167, 179, 232, 241, 241, 275], "ζ = 1/6*": [58, 61, 65, 81, 84, 97, 103, 110, 117, 121, 126, 127, 143, 162, 262, 265, 276, 288], "ζ = 1/4": [65, 73, 76, 85, 85, 101, 107, 115, 123, 124, 127, 136, 139, 143, 271, 272, 292, 301], "ζ = 1/3*": [71, 71, 75, 90, 96, 96, 102, 123, 123, 130, 130, 130, 138, 138, 273, 273, 298, 308], "ζ = 1/2": [58, 65, 80, 89, 89, 100, 102, 109, 116, 130, 130, 133, 136, 151, 271, 272, 288, 294]}, "(0, 0, ζ)": {"ζ = 0": [0, 0, 0, 77, 77, 86, 93, 93, 108, 116, 116, 167, 179, 218, 232, 232, 241, 241], "ζ = 1/8*": [12, 12, 20, 74, 74, 85, 95, 95, 109, 116, 116, 159, 185, 217, 232, 232, 240, 240], "ζ = 1/4*": [25, 25, 38, 66, 66, 82, 100, 100, 112, 114, 114, 148, 194, 215, 233, 233, 240, 240], "ζ = 3/8*": [36, 36, 54, 57, 57, 76, 105, 105, 112, 112, 118, 136, 202, 212, 235, 235, 238, 238], "ζ = 1/2": [47, 47, 47, 47, 67, 67, 109, 109, 109, 109, 126, 126, 208, 208, 237, 237, 237, 237]}}, "density_of_states": {"bin_width_cm-1": 20, "percent_of_modes": [0, 1, 4, 14, 14, 16, 20, 6, 2, 0, 0, 0, 3, 11, 7, 1]}, "mean_frequency_cm-1": 143, "mean_frequency_by_element_cm-1": {"Sr": 110, "Ag": 98, "P": 220}, "debye_temperature_of_the_mean_frequency_K": 274, "widest_gap_cm-1": 14, "branch_groups": [{"branches": 14, "range_cm-1": [0, 218], "kinetic_energy_percent": {"Sr": 43, "Ag": 41, "P": 16}}, {"branches": 4, "range_cm-1": [232, 308], "kinetic_energy_percent": {"P": 92}}], "zero_point_energy_meV_per_atom": 26.5, "vibrational_free_energy_meV_per_atom": {"50 K": 26, "100 K": 21, "200 K": -3, "298 K": -37, "600 K": -186, "1000 K": -443}, "vibrational_entropy_J_per_K_mol_atoms": {"50 K": 5.1, "100 K": 14.8, "200 K": 28.9, "298 K": 38.2, "600 K": 55.2, "1000 K": 67.8}, "isochoric_heat_capacity_J_per_K_mol_atoms": {"50 K": 9.9, "100 K": 17.7, "200 K": 22.5, "298 K": 23.8, "600 K": 24.6, "1000 K": 24.8}, "isochoric_specific_heat_at_298_K_J_per_g_K": 0.315, "mean_on_site_force_constant_N_per_m": {"Sr": 66, "Ag": 75, "P": 98}, "rms_displacement_along_one_axis_at_298_K_Å": {"Sr": 0.098, "Ag": 0.104, "P": 0.098}, "rms_displacement_along_one_axis_at_0_K_Å": {"Sr": 0.044, "Ag": 0.043, "P": 0.054}, "rms_displacement_by_axis_at_298_K_Å": {"Sr": {"c": 0.096, "perpendicular to c": 0.1}, "Ag": {"c": 0.115, "perpendicular to c": 0.098}, "P": {"c": 0.122, "perpendicular to c": 0.083}}}, "ground_state": {"method": "r²SCAN", "program": "dft", "energy_above_hull_meV_per_atom": 0, "magnetic_order": "none"}, "notes_on_the_results": {"notes": ["The zone's boundary is listed only where a wave doubles the cell. The softest mode there has 53% of its kinetic energy on Ag, 35% on Sr and 12% on P, and moves the atoms mostly perpendicular to c. Ag moves furthest.", "The remaining notes are on the crystal's structure and ground state.", "At its size, the gap in r²SCAN is typically 20 to 40% too narrow, by our tests, and can be under half the real one."]}, "run_times": {"this_property": ["r²SCAN single point (6 atoms, 864 k-points): 13 s on 4 vCPUs (AMD EPYC).", "r²SCAN single point, 27 runs: from 21 s (6 atoms, 864 k-points) to 2.7 min (24 atoms, 216 k-points) on 16 vCPUs (AMD EPYC), summing to 40 min.", "r²SCAN DFPT permittivity and Born charges with their ground state (6 atoms, 405 k-points, further k-points of its own for the field's response): 79 s on 4 vCPUs (Intel Xeon Platinum 8488C).", "phonopy, phonon spectrum and thermal properties from given force constants (6 atoms): 2 s on 4 vCPUs (AMD EPYC).", "phonopy, phonon density of states from given force constants (6 atoms): 2 s on 4 vCPUs (AMD EPYC).", "phonopy, phonon dispersion from given force constants (6 atoms): 2 s on 4 vCPUs (AMD EPYC).", "Together these used 11 vCPU-hours."]}}